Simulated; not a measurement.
{"formula": "Mg4RhPtSi2", "space_group": "P-6m2", "property": "electron–phonon coupling and superconductivity", "method": {"name": "Harmonic phonons and their coupling to the electrons by linear response in PBEsol, with spin–orbit coupling, and then the isotropic Eliashberg equations, with an assumed μ* of 0.13, the conventional value (arXiv:cond-mat/9604124), which we take at the phonons' root mean square energy", "program": "dft", "known_error": "In our tests on 11 heavy superconductors it gave 0.4 to 3.4 times the measured transition temperatures, and typically 0.8 times."}, "notes": ["The mesh of phonons stands for a supercell 13 Å wide. The electrons' smearing of 0.4 eV, with which the phonons were calculated, can hide a weak charge-density wave. For the sums over the Fermi surface, the phonons and their coupling were interpolated onto a much denser mesh.", "With an eighth of the points on the mesh for the Fermi surface, λ comes out within 1%. The full mesh's density of states is within 3% of the converged one. The phonons' own mesh wasn't refined. At q = (0.5, 0, 0) and q = (0.5, 0, 0.5) in the reciprocal axes of the cell that is given, where a distortion would double the primitive cell, the phonons are merely interpolated, so an instability there could be missed.", "A transition temperature of zero means that none was found down to 0.1 K.", "It's in PBEsol since we don't run r²SCAN's linear response with spin–orbit coupling."], "caution": "Some of these results are doubtful; see the notes after them.", "values": {"electron_phonon_coupling_lambda": 0.17, "lambda_by_the_element_that_moves": {"Mg": 0.06, "Rh": 0.03, "Pt": 0.04, "Si": 0.04}, "three_lowest_branches_share_of_lambda_percent": 24, "most_strongly_coupled_share_of_the_zone_that_gives_half_of_lambda_percent": 41, "superconducting_temperature_K": 0.0, "superconducting_temperature_at_other_mu_star_K": {"0.10": 0, "0.16": 0}, "superconducting_temperature_anisotropic_K": 0.0, "sommerfeld_coefficient_with_phonon_enhancement_mJ_per_K2_per_mol_of_formula_units": 3.9, "states_of_both_spins_at_fermi_level_per_eV_per_atom": 0.17, "plasma_energy_eV": 4.8, "root_mean_square_fermi_speed_1e6_m_per_s": 0.91, "coupling_weighted_logarithmic_mean_phonon_energy_meV": 21, "coupling_weighted_root_mean_square_phonon_energy_meV": 28, "lambda_times_mean_square_phonon_energy_meV2": 130, "phonon_energy_below_which_half_of_lambda_lies_meV": 21, "highest_phonon_energy_meV": 51}, "structure": {"cell": {"a": 4.221, "c": 8.682}, "sites": [["Mg", "2g", 0, 0, 0.3323], ["Mg", "2h", "1/3", "2/3", 0.161], ["Rh", "1a", 0, 0, 0], ["Pt", "1d", "1/3", "2/3", 0.5], ["Si", "1e", "2/3", "1/3", 0], ["Si", "1f", "2/3", "1/3", 0.5]], "relaxed_in": "r²SCAN", "starting_structure": "a calculated one from the Open Quantum Materials Database"}, "ground_state": {"method": "r²SCAN", "program": "dft", "energy_above_hull_meV_per_atom": 0, "magnetic_order": "none"}, "notes_on_the_results": {"notes": ["The values aren't for the structure given, but for the one to which it relaxes again in PBEsol without spin–orbit coupling, where its volume is 0.8% smaller."]}, "run_times": {"this_property": ["PBEsol single point, 2 runs (8 atoms): 9 s (108 k-points) and 12 s (864 k-points) on 4 vCPUs (Intel Xeon).", "PBEsol relaxation, 2 runs (8 atoms): 14 s (405 k-points, 6 steps) and 37 s (864 k-points, 5 steps) on 4 vCPUs (Intel Xeon).", "PBEsol+SOC DFPT electron–phonon coupling with its ground state, Boltzmann resistivity and Eliashberg equations (8 atoms, 486 k-points, 18-point q-mesh, 9,216-point fine k- and q-mesh): 43 min on 60 vCPUs (Intel Xeon).", "Together these used 43 vCPU-hours."]}}